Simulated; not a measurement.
{"series": "A molecule breaks one of a surface atom's bonds (the etchant: HF; the proton's relay: H₂O; the surface: α-cristobalite SiO₂(101) with 4.9 single silanols per nm²; the site: 1; the bond: to *O (a back bond); the atom's end groups: F₂; the atom's bonds to the solid: 2; the earlier steps: 1 × HF)", "what_changes": "the reacting element", "about": "These values are gathered from the members' own records, and the series may have further members that aren't given here. A pair of members is compared in the methods that have both. The methods disagree on it if two put it in opposite orders, each by more than any stated margin, and it's otherwise too close to tell if one is within that margin. Signs are counted likewise. A percentage is null where the mean size is within the margin. Agreement between methods doesn't show that they're right.", "quantities": [{"quantity": "the barrier from the lowest earlier minimum on the surface to the saddle, in eV", "methods_and_checks": [{"for": ["Ge", "Ti"], "about": "Plane-wave PAW DFT on slabs in VASP 6.6.1, with no zero-point terms. A learned potential proposed the structures, r²SCAN+rVV10 converged them, and any other method is a single point on those. Where 17 saddles from the same search were set against experiments, mostly for small molecules on silicon and metals, r²SCAN+rVV10's energy from the gas was off by 0.38 eV on average (70% of their mean size), and too low in 16. Against seven measured activation energies of eliminations from silanes, halodisilanes and germanes in the gas, r²SCAN+rVV10 with zero-point terms was off by 0.18 eV on average (8%), and missed our mark on the changes between like reactions (0.28 eV off, or about 100% of their mean size). On those molecules ωB97M-V (7%) and CCSD(T) (5%) met our marks. The highest step of one atom's removal didn't predict the measured activation energies of eight whole etches of Si and SiO₂, and missed our mark. Three of those, all by halogens or their atoms, had a stage for which no path to a stable product was found, and the other five were off by 0.8 eV on average (about 80%). These checks, and any counts of repeated searches, are from calculations in our DFT code, another code. The quickest 26 of 28 steps that were searched afresh in both codes had the same sort of outcome, though in one a search found only a part of the path. Their r²SCAN+rVV10 barriers and other energies differed by a mean 0.018 eV (under 2%), and by at most 0.05 eV but for two reaction energies (0.13 and 0.28 eV), whose searches probably found different products. The other 2 weren't compared. RPBE has no dispersion term, so can put a state that dispersion binds, as it does a large adsorbed molecule, far too high. The methods' agreement is therefore also counted without it. A value “on a cluster” is a hybrid's on the slab, corrected to the named method on a cluster that is cut from it, and so isn't independent of that hybrid's."}, {"for": ["Hf", "Sn", "Zr"], "about": "Plane-wave PAW DFT on slabs in VASP 6.6.1, with no zero-point terms. A learned potential proposed the structures, r²SCAN+rVV10 converged them, and any other method is a single point on those. Where 17 saddles from the same search were set against experiments, mostly for small molecules on silicon and metals, r²SCAN+rVV10's energy from the gas was off by 0.38 eV on average (70% of their mean size), and too low in 16. Against seven measured activation energies of eliminations from silanes, halodisilanes and germanes in the gas, r²SCAN+rVV10 with zero-point terms was off by 0.18 eV on average (8%), and missed our mark on the changes between like reactions (0.28 eV off, or about 100% of their mean size). On those molecules ωB97M-V (7%) and CCSD(T) (5%) met our marks. The highest step of one atom's removal didn't predict the measured activation energies of eight whole etches of Si and SiO₂, and missed our mark. Three of those, all by halogens or their atoms, had a stage for which no path to a stable product was found, and the other five were off by 0.8 eV on average (about 80%). These checks, and any counts of repeated searches, are from calculations in our DFT code, another code. The quickest 26 of 28 steps that were searched afresh in both codes had the same sort of outcome, though in one a search found only a part of the path. Their r²SCAN+rVV10 barriers and other energies differed by a mean 0.018 eV (under 2%), and by at most 0.05 eV but for two reaction energies (0.13 and 0.28 eV), whose searches probably found different products. The other 2 weren't compared. RPBE has no dispersion term, so can put a state that dispersion binds, as it does a large adsorbed molecule, far too high. The methods' agreement is therefore also counted without it."}], "members": [{"member": "Ge", "note": "Its own record lists a doubt. Its saddle is very loose, or another motion's.", "r²SCAN+rVV10": 0.84, "CCSD(T) on a cluster": 0.96, "HSE06-D3(BJ)": 0.97, "rev-vdW-DF2": 0.91, "RPBE": 1.4, "ωB97M-V on a cluster": 0.87}, {"member": "Hf", "note": "Its own record lists a doubt. Its saddle is very loose, or another motion's. Its path passes a lower adduct in which the bond stays as a dative one (intermediate 2, 0.49 eV below the product in r²SCAN+rVV10 with the relay still bound, and perhaps far less without it), and like steps that are written as additions stop at that adduct.", "r²SCAN+rVV10": 0.56, "HSE06-D3(BJ)": 0.58, "rev-vdW-DF2": 0.56, "RPBE": 0.5}, {"member": "Sn", "note": "Only a later part of the step has a saddle. The bond may stay as a dative one, so this is an addition across it."}, {"member": "Ti", "note": "Its path passes a lower adduct in which the bond stays as a dative one (intermediate 1, 0.31 eV below the product in r²SCAN+rVV10 with the relay still bound, and perhaps far less without it), and like steps that are written as additions stop at that adduct.", "r²SCAN+rVV10": 0.66, "HSE06-D3(BJ)": 0.65, "rev-vdW-DF2": 0.65, "RPBE": 0.44, "ωB97M-V on a cluster": 0.59}, {"member": "Zr", "note": "The bond may stay as a dative one, so this is an addition across it.", "r²SCAN+rVV10": 0.17, "HSE06-D3(BJ)": 0.18, "rev-vdW-DF2": 0.16, "RPBE": 0.14}], "agreement": {"margin": 0.03, "all methods but CCSD(T) on a cluster and RPBE and ωB97M-V on a cluster": {"on_each_member's_sign": {"agree": 4, "disagree": 0}, "on_each_pair's_order": {"agree": 6, "disagree": 0}}, "all methods": {"on_each_member's_sign": {"agree": 4, "disagree": 0}, "on_each_pair's_order": {"agree": 5, "disagree": 1}}, "HSE06-D3(BJ) against r²SCAN+rVV10": {"on_each_member's_sign": {"agree": 4, "disagree": 0}, "on_each_pair's_order": {"agree": 6, "disagree": 0}, "mean_difference": 0.0375, "mean_absolute_difference_as_percent_of_the_mean_size": 7.6, "mean_absolute_difference_in_changes_between_members_as_percent_of_their_mean_size": 20.4}, "rev-vdW-DF2 against r²SCAN+rVV10": {"on_each_member's_sign": {"agree": 4, "disagree": 0}, "on_each_pair's_order": {"agree": 6, "disagree": 0}, "mean_difference": 0.0125, "mean_absolute_difference_as_percent_of_the_mean_size": 4.0, "mean_absolute_difference_in_changes_between_members_as_percent_of_their_mean_size": 11.8}, "RPBE against r²SCAN+rVV10": {"on_each_member's_sign": {"agree": 4, "disagree": 0}, "on_each_pair's_order": {"agree": 5, "disagree": 1}, "mean_difference": 0.0625, "mean_absolute_difference_as_percent_of_the_mean_size": 39.0, "mean_absolute_difference_in_changes_between_members_as_percent_of_their_mean_size": 112.3}, "ωB97M-V on a cluster against r²SCAN+rVV10": {"on_each_member's_sign": {"agree": 2, "disagree": 0}, "on_each_pair's_order": {"agree": 1, "disagree": 0}, "mean_difference": -0.02, "mean_absolute_difference_as_percent_of_the_mean_size": 6.7, "mean_absolute_difference_in_changes_between_members_as_percent_of_their_mean_size": 55.6}}}, {"quantity": "the largest rise on the whole way from the reactants to the products, any desorption included, in eV", "methods_and_checks": [{"for": ["Ge", "Ti"], "about": "Plane-wave PAW DFT on slabs in VASP 6.6.1, with no zero-point terms. A learned potential proposed the structures, r²SCAN+rVV10 converged them, and any other method is a single point on those. Where 17 saddles from the same search were set against experiments, mostly for small molecules on silicon and metals, r²SCAN+rVV10's energy from the gas was off by 0.38 eV on average (70% of their mean size), and too low in 16. Against seven measured activation energies of eliminations from silanes, halodisilanes and germanes in the gas, r²SCAN+rVV10 with zero-point terms was off by 0.18 eV on average (8%), and missed our mark on the changes between like reactions (0.28 eV off, or about 100% of their mean size). On those molecules ωB97M-V (7%) and CCSD(T) (5%) met our marks. The highest step of one atom's removal didn't predict the measured activation energies of eight whole etches of Si and SiO₂, and missed our mark. Three of those, all by halogens or their atoms, had a stage for which no path to a stable product was found, and the other five were off by 0.8 eV on average (about 80%). These checks, and any counts of repeated searches, are from calculations in our DFT code, another code. The quickest 26 of 28 steps that were searched afresh in both codes had the same sort of outcome, though in one a search found only a part of the path. Their r²SCAN+rVV10 barriers and other energies differed by a mean 0.018 eV (under 2%), and by at most 0.05 eV but for two reaction energies (0.13 and 0.28 eV), whose searches probably found different products. The other 2 weren't compared. RPBE has no dispersion term, so can put a state that dispersion binds, as it does a large adsorbed molecule, far too high. The methods' agreement is therefore also counted without it. A value “on a cluster” is a hybrid's on the slab, corrected to the named method on a cluster that is cut from it, and so isn't independent of that hybrid's."}, {"for": ["Hf", "Sn", "Zr"], "about": "Plane-wave PAW DFT on slabs in VASP 6.6.1, with no zero-point terms. A learned potential proposed the structures, r²SCAN+rVV10 converged them, and any other method is a single point on those. Where 17 saddles from the same search were set against experiments, mostly for small molecules on silicon and metals, r²SCAN+rVV10's energy from the gas was off by 0.38 eV on average (70% of their mean size), and too low in 16. Against seven measured activation energies of eliminations from silanes, halodisilanes and germanes in the gas, r²SCAN+rVV10 with zero-point terms was off by 0.18 eV on average (8%), and missed our mark on the changes between like reactions (0.28 eV off, or about 100% of their mean size). On those molecules ωB97M-V (7%) and CCSD(T) (5%) met our marks. The highest step of one atom's removal didn't predict the measured activation energies of eight whole etches of Si and SiO₂, and missed our mark. Three of those, all by halogens or their atoms, had a stage for which no path to a stable product was found, and the other five were off by 0.8 eV on average (about 80%). These checks, and any counts of repeated searches, are from calculations in our DFT code, another code. The quickest 26 of 28 steps that were searched afresh in both codes had the same sort of outcome, though in one a search found only a part of the path. Their r²SCAN+rVV10 barriers and other energies differed by a mean 0.018 eV (under 2%), and by at most 0.05 eV but for two reaction energies (0.13 and 0.28 eV), whose searches probably found different products. The other 2 weren't compared. RPBE has no dispersion term, so can put a state that dispersion binds, as it does a large adsorbed molecule, far too high. The methods' agreement is therefore also counted without it."}], "members": [{"member": "Ge", "note": "Its own record lists a doubt. It includes the relay's own desorption.", "r²SCAN+rVV10": 1.24, "CCSD(T) on a cluster": 1.11, "HSE06-D3(BJ)": 1.2, "rev-vdW-DF2": 1.14, "RPBE": 1.4, "ωB97M-V on a cluster": 1.15}, {"member": "Hf", "note": "Its own record lists a doubt. Its path passes a lower adduct in which the bond stays as a dative one (intermediate 2, 0.49 eV below the product in r²SCAN+rVV10 with the relay still bound, and perhaps far less without it), and like steps that are written as additions stop at that adduct. It includes the relay's own desorption.", "r²SCAN+rVV10": 1.1, "HSE06-D3(BJ)": 1.07, "rev-vdW-DF2": 1.04, "RPBE": 0.7}, {"member": "Sn", "note": "Only a later part of the step has a saddle. The bond may stay as a dative one, so this is an addition across it."}, {"member": "Ti", "note": "Its path passes a lower adduct in which the bond stays as a dative one (intermediate 1, 0.31 eV below the product in r²SCAN+rVV10 with the relay still bound, and perhaps far less without it), and like steps that are written as additions stop at that adduct. It includes the relay's own desorption.", "r²SCAN+rVV10": 1.0, "HSE06-D3(BJ)": 0.91, "rev-vdW-DF2": 0.87, "RPBE": 0.44, "ωB97M-V on a cluster": 0.9}, {"member": "Zr", "note": "The bond may stay as a dative one, so this is an addition across it. It includes the relay's own desorption.", "r²SCAN+rVV10": 1.02, "HSE06-D3(BJ)": 0.98, "rev-vdW-DF2": 0.97, "RPBE": 0.51}], "agreement": {"margin": 0.03, "all methods but CCSD(T) on a cluster and RPBE and ωB97M-V on a cluster": {"on_each_member's_sign": {"agree": 4, "disagree": 0}, "on_each_pair's_order": {"agree": 5, "disagree": 0, "too_close_to_tell": 1}}, "all methods": {"on_each_member's_sign": {"agree": 4, "disagree": 0}, "on_each_pair's_order": {"agree": 5, "disagree": 0, "too_close_to_tell": 1}}, "HSE06-D3(BJ) against r²SCAN+rVV10": {"on_each_member's_sign": {"agree": 4, "disagree": 0}, "on_each_pair's_order": {"agree": 5, "disagree": 0, "too_close_to_tell": 1}, "mean_difference": -0.05, "mean_absolute_difference_as_percent_of_the_mean_size": 4.6, "mean_absolute_difference_in_changes_between_members_as_percent_of_their_mean_size": 22.5}, "rev-vdW-DF2 against r²SCAN+rVV10": {"on_each_member's_sign": {"agree": 4, "disagree": 0}, "on_each_pair's_order": {"agree": 5, "disagree": 0, "too_close_to_tell": 1}, "mean_difference": -0.085, "mean_absolute_difference_as_percent_of_the_mean_size": 7.8, "mean_absolute_difference_in_changes_between_members_as_percent_of_their_mean_size": 35.0}, "RPBE against r²SCAN+rVV10": {"on_each_member's_sign": {"agree": 4, "disagree": 0}, "on_each_pair's_order": {"agree": 5, "disagree": 0, "too_close_to_tell": 1}, "mean_difference": -0.328, "mean_absolute_difference_as_percent_of_the_mean_size": 37.4, "mean_absolute_difference_in_changes_between_members_as_percent_of_their_mean_size": 283.7}, "ωB97M-V on a cluster against r²SCAN+rVV10": {"on_each_member's_sign": {"agree": 2, "disagree": 0}, "on_each_pair's_order": {"agree": 1, "disagree": 0}, "mean_difference": -0.095, "mean_absolute_difference_as_percent_of_the_mean_size": 8.5, "mean_absolute_difference_in_changes_between_members_as_percent_of_their_mean_size": 4.2}}}, {"quantity": "the saddle's energy from the gas, in eV", "methods_and_checks": [{"for": ["Ge", "Ti"], "about": "Plane-wave PAW DFT on slabs in VASP 6.6.1, with no zero-point terms. A learned potential proposed the structures, r²SCAN+rVV10 converged them, and any other method is a single point on those. Where 17 saddles from the same search were set against experiments, mostly for small molecules on silicon and metals, r²SCAN+rVV10's energy from the gas was off by 0.38 eV on average (70% of their mean size), and too low in 16. Against seven measured activation energies of eliminations from silanes, halodisilanes and germanes in the gas, r²SCAN+rVV10 with zero-point terms was off by 0.18 eV on average (8%), and missed our mark on the changes between like reactions (0.28 eV off, or about 100% of their mean size). On those molecules ωB97M-V (7%) and CCSD(T) (5%) met our marks. The highest step of one atom's removal didn't predict the measured activation energies of eight whole etches of Si and SiO₂, and missed our mark. Three of those, all by halogens or their atoms, had a stage for which no path to a stable product was found, and the other five were off by 0.8 eV on average (about 80%). These checks, and any counts of repeated searches, are from calculations in our DFT code, another code. The quickest 26 of 28 steps that were searched afresh in both codes had the same sort of outcome, though in one a search found only a part of the path. Their r²SCAN+rVV10 barriers and other energies differed by a mean 0.018 eV (under 2%), and by at most 0.05 eV but for two reaction energies (0.13 and 0.28 eV), whose searches probably found different products. The other 2 weren't compared. RPBE has no dispersion term, so can put a state that dispersion binds, as it does a large adsorbed molecule, far too high. The methods' agreement is therefore also counted without it. A value “on a cluster” is a hybrid's on the slab, corrected to the named method on a cluster that is cut from it, and so isn't independent of that hybrid's."}, {"for": ["Hf", "Sn", "Zr"], "about": "Plane-wave PAW DFT on slabs in VASP 6.6.1, with no zero-point terms. A learned potential proposed the structures, r²SCAN+rVV10 converged them, and any other method is a single point on those. Where 17 saddles from the same search were set against experiments, mostly for small molecules on silicon and metals, r²SCAN+rVV10's energy from the gas was off by 0.38 eV on average (70% of their mean size), and too low in 16. Against seven measured activation energies of eliminations from silanes, halodisilanes and germanes in the gas, r²SCAN+rVV10 with zero-point terms was off by 0.18 eV on average (8%), and missed our mark on the changes between like reactions (0.28 eV off, or about 100% of their mean size). On those molecules ωB97M-V (7%) and CCSD(T) (5%) met our marks. The highest step of one atom's removal didn't predict the measured activation energies of eight whole etches of Si and SiO₂, and missed our mark. Three of those, all by halogens or their atoms, had a stage for which no path to a stable product was found, and the other five were off by 0.8 eV on average (about 80%). These checks, and any counts of repeated searches, are from calculations in our DFT code, another code. The quickest 26 of 28 steps that were searched afresh in both codes had the same sort of outcome, though in one a search found only a part of the path. Their r²SCAN+rVV10 barriers and other energies differed by a mean 0.018 eV (under 2%), and by at most 0.05 eV but for two reaction energies (0.13 and 0.28 eV), whose searches probably found different products. The other 2 weren't compared. RPBE has no dispersion term, so can put a state that dispersion binds, as it does a large adsorbed molecule, far too high. The methods' agreement is therefore also counted without it."}], "members": [{"member": "Ge", "note": "Its own record lists a doubt. Its saddle is very loose, or another motion's.", "r²SCAN+rVV10": -0.71, "CCSD(T) on a cluster": -0.34, "HSE06-D3(BJ)": -0.46, "rev-vdW-DF2": -0.53, "RPBE": 0.57, "ωB97M-V on a cluster": -0.48}, {"member": "Hf", "note": "Its own record lists a doubt. Its saddle is very loose, or another motion's. Its path passes a lower adduct in which the bond stays as a dative one (intermediate 2, 0.49 eV below the product in r²SCAN+rVV10 with the relay still bound, and perhaps far less without it), and like steps that are written as additions stop at that adduct.", "r²SCAN+rVV10": -1.19, "HSE06-D3(BJ)": -0.94, "rev-vdW-DF2": -0.97, "RPBE": -0.34}, {"member": "Sn", "note": "Only a later part of the step has a saddle. The bond may stay as a dative one, so this is an addition across it."}, {"member": "Ti", "note": "Its path passes a lower adduct in which the bond stays as a dative one (intermediate 1, 0.31 eV below the product in r²SCAN+rVV10 with the relay still bound, and perhaps far less without it), and like steps that are written as additions stop at that adduct.", "r²SCAN+rVV10": -0.83, "HSE06-D3(BJ)": -0.61, "rev-vdW-DF2": -0.61, "RPBE": -0.03, "ωB97M-V on a cluster": -0.68}, {"member": "Zr", "note": "The bond may stay as a dative one, so this is an addition across it.", "r²SCAN+rVV10": -1.66, "HSE06-D3(BJ)": -1.44, "rev-vdW-DF2": -1.47, "RPBE": -0.72}], "agreement": {"margin": 0.03, "all methods but CCSD(T) on a cluster and RPBE and ωB97M-V on a cluster": {"on_each_member's_sign": {"agree": 4, "disagree": 0}, "on_each_pair's_order": {"agree": 6, "disagree": 0}}, "all methods": {"on_each_member's_sign": {"agree": 2, "disagree": 1, "too_close_to_tell": 1}, "on_each_pair's_order": {"agree": 6, "disagree": 0}}, "HSE06-D3(BJ) against r²SCAN+rVV10": {"on_each_member's_sign": {"agree": 4, "disagree": 0}, "on_each_pair's_order": {"agree": 6, "disagree": 0}, "mean_difference": 0.235, "mean_absolute_difference_as_percent_of_the_mean_size": 21.4, "mean_absolute_difference_in_changes_between_members_as_percent_of_their_mean_size": 3.7}, "rev-vdW-DF2 against r²SCAN+rVV10": {"on_each_member's_sign": {"agree": 4, "disagree": 0}, "on_each_pair's_order": {"agree": 6, "disagree": 0}, "mean_difference": 0.202, "mean_absolute_difference_as_percent_of_the_mean_size": 18.5, "mean_absolute_difference_in_changes_between_members_as_percent_of_their_mean_size": 4.7}, "RPBE against r²SCAN+rVV10": {"on_each_member's_sign": {"agree": 2, "disagree": 1, "too_close_to_tell": 1}, "on_each_pair's_order": {"agree": 6, "disagree": 0}, "mean_difference": 0.967, "mean_absolute_difference_as_percent_of_the_mean_size": 88.2, "mean_absolute_difference_in_changes_between_members_as_percent_of_their_mean_size": 47.7}, "ωB97M-V on a cluster against r²SCAN+rVV10": {"on_each_member's_sign": {"agree": 2, "disagree": 0}, "on_each_pair's_order": {"agree": 1, "disagree": 0}, "mean_difference": 0.19, "mean_absolute_difference_as_percent_of_the_mean_size": 24.7, "mean_absolute_difference_in_changes_between_members_as_percent_of_their_mean_size": 66.7}}}, {"quantity": "the adsorption energy, in eV", "methods_and_checks": [{"for": ["Ge", "Ti"], "about": "Plane-wave PAW DFT on slabs in VASP 6.6.1, with no zero-point terms. A learned potential proposed the structures, r²SCAN+rVV10 converged them, and any other method is a single point on those. Where 17 saddles from the same search were set against experiments, mostly for small molecules on silicon and metals, r²SCAN+rVV10's energy from the gas was off by 0.38 eV on average (70% of their mean size), and too low in 16. Against seven measured activation energies of eliminations from silanes, halodisilanes and germanes in the gas, r²SCAN+rVV10 with zero-point terms was off by 0.18 eV on average (8%), and missed our mark on the changes between like reactions (0.28 eV off, or about 100% of their mean size). On those molecules ωB97M-V (7%) and CCSD(T) (5%) met our marks. The highest step of one atom's removal didn't predict the measured activation energies of eight whole etches of Si and SiO₂, and missed our mark. Three of those, all by halogens or their atoms, had a stage for which no path to a stable product was found, and the other five were off by 0.8 eV on average (about 80%). These checks, and any counts of repeated searches, are from calculations in our DFT code, another code. The quickest 26 of 28 steps that were searched afresh in both codes had the same sort of outcome, though in one a search found only a part of the path. Their r²SCAN+rVV10 barriers and other energies differed by a mean 0.018 eV (under 2%), and by at most 0.05 eV but for two reaction energies (0.13 and 0.28 eV), whose searches probably found different products. The other 2 weren't compared. RPBE has no dispersion term, so can put a state that dispersion binds, as it does a large adsorbed molecule, far too high. The methods' agreement is therefore also counted without it. A value “on a cluster” is a hybrid's on the slab, corrected to the named method on a cluster that is cut from it, and so isn't independent of that hybrid's."}, {"for": ["Hf", "Sn", "Zr"], "about": "Plane-wave PAW DFT on slabs in VASP 6.6.1, with no zero-point terms. A learned potential proposed the structures, r²SCAN+rVV10 converged them, and any other method is a single point on those. Where 17 saddles from the same search were set against experiments, mostly for small molecules on silicon and metals, r²SCAN+rVV10's energy from the gas was off by 0.38 eV on average (70% of their mean size), and too low in 16. Against seven measured activation energies of eliminations from silanes, halodisilanes and germanes in the gas, r²SCAN+rVV10 with zero-point terms was off by 0.18 eV on average (8%), and missed our mark on the changes between like reactions (0.28 eV off, or about 100% of their mean size). On those molecules ωB97M-V (7%) and CCSD(T) (5%) met our marks. The highest step of one atom's removal didn't predict the measured activation energies of eight whole etches of Si and SiO₂, and missed our mark. Three of those, all by halogens or their atoms, had a stage for which no path to a stable product was found, and the other five were off by 0.8 eV on average (about 80%). These checks, and any counts of repeated searches, are from calculations in our DFT code, another code. The quickest 26 of 28 steps that were searched afresh in both codes had the same sort of outcome, though in one a search found only a part of the path. Their r²SCAN+rVV10 barriers and other energies differed by a mean 0.018 eV (under 2%), and by at most 0.05 eV but for two reaction energies (0.13 and 0.28 eV), whose searches probably found different products. The other 2 weren't compared. RPBE has no dispersion term, so can put a state that dispersion binds, as it does a large adsorbed molecule, far too high. The methods' agreement is therefore also counted without it."}], "members": [{"member": "Ge", "note": "Its own record lists a doubt.", "r²SCAN+rVV10": -1.56, "CCSD(T) on a cluster": -1.3, "HSE06-D3(BJ)": -1.43, "rev-vdW-DF2": -1.44, "RPBE": -0.82, "ωB97M-V on a cluster": -1.36}, {"member": "Hf", "note": "Its own record lists a doubt. Its path passes a lower adduct in which the bond stays as a dative one (intermediate 2, 0.49 eV below the product in r²SCAN+rVV10 with the relay still bound, and perhaps far less without it), and like steps that are written as additions stop at that adduct.", "r²SCAN+rVV10": -1.71, "HSE06-D3(BJ)": -1.43, "rev-vdW-DF2": -1.48, "RPBE": -0.67}, {"member": "Sn", "note": "Its own record lists a doubt. Its path starts with one bond already parted, for which no saddle was located. The bond may stay as a dative one, so this is an addition across it.", "r²SCAN+rVV10": -1.91, "HSE06-D3(BJ)": -1.63, "rev-vdW-DF2": -1.65, "RPBE": -0.79}, {"member": "Ti", "note": "Its path passes a lower adduct in which the bond stays as a dative one (intermediate 1, 0.31 eV below the product in r²SCAN+rVV10 with the relay still bound, and perhaps far less without it), and like steps that are written as additions stop at that adduct.", "r²SCAN+rVV10": -1.48, "HSE06-D3(BJ)": -1.25, "rev-vdW-DF2": -1.26, "RPBE": -0.47, "ωB97M-V on a cluster": -1.27}, {"member": "Zr", "note": "The bond may stay as a dative one, so this is an addition across it.", "r²SCAN+rVV10": -1.82, "HSE06-D3(BJ)": -1.61, "rev-vdW-DF2": -1.63, "RPBE": -0.85}], "agreement": {"margin": 0.03, "all methods but CCSD(T) on a cluster and RPBE and ωB97M-V on a cluster": {"on_each_member's_sign": {"agree": 5, "disagree": 0}, "on_each_pair's_order": {"agree": 8, "disagree": 0, "too_close_to_tell": 2}}, "all methods": {"on_each_member's_sign": {"agree": 5, "disagree": 0}, "on_each_pair's_order": {"agree": 6, "disagree": 2, "too_close_to_tell": 2}}, "HSE06-D3(BJ) against r²SCAN+rVV10": {"on_each_member's_sign": {"agree": 5, "disagree": 0}, "on_each_pair's_order": {"agree": 8, "disagree": 0, "too_close_to_tell": 2}, "mean_difference": 0.226, "mean_absolute_difference_as_percent_of_the_mean_size": 13.3, "mean_absolute_difference_in_changes_between_members_as_percent_of_their_mean_size": 33.0}, "rev-vdW-DF2 against r²SCAN+rVV10": {"on_each_member's_sign": {"agree": 5, "disagree": 0}, "on_each_pair's_order": {"agree": 9, "disagree": 0, "too_close_to_tell": 1}, "mean_difference": 0.204, "mean_absolute_difference_as_percent_of_the_mean_size": 12.0, "mean_absolute_difference_in_changes_between_members_as_percent_of_their_mean_size": 28.6}, "RPBE against r²SCAN+rVV10": {"on_each_member's_sign": {"agree": 5, "disagree": 0}, "on_each_pair's_order": {"agree": 6, "disagree": 2, "too_close_to_tell": 2}, "mean_difference": 0.976, "mean_absolute_difference_as_percent_of_the_mean_size": 57.5, "mean_absolute_difference_in_changes_between_members_as_percent_of_their_mean_size": 74.1}, "ωB97M-V on a cluster against r²SCAN+rVV10": {"on_each_member's_sign": {"agree": 2, "disagree": 0}, "on_each_pair's_order": {"agree": 1, "disagree": 0}, "mean_difference": 0.205, "mean_absolute_difference_as_percent_of_the_mean_size": 13.5, "mean_absolute_difference_in_changes_between_members_as_percent_of_their_mean_size": 12.5}}}, {"quantity": "the reaction energy, in eV", "methods_and_checks": [{"for": ["Ge", "Ti"], "about": "Plane-wave PAW DFT on slabs in VASP 6.6.1, with no zero-point terms. A learned potential proposed the structures, r²SCAN+rVV10 converged them, and any other method is a single point on those. Where 17 saddles from the same search were set against experiments, mostly for small molecules on silicon and metals, r²SCAN+rVV10's energy from the gas was off by 0.38 eV on average (70% of their mean size), and too low in 16. Against seven measured activation energies of eliminations from silanes, halodisilanes and germanes in the gas, r²SCAN+rVV10 with zero-point terms was off by 0.18 eV on average (8%), and missed our mark on the changes between like reactions (0.28 eV off, or about 100% of their mean size). On those molecules ωB97M-V (7%) and CCSD(T) (5%) met our marks. The highest step of one atom's removal didn't predict the measured activation energies of eight whole etches of Si and SiO₂, and missed our mark. Three of those, all by halogens or their atoms, had a stage for which no path to a stable product was found, and the other five were off by 0.8 eV on average (about 80%). These checks, and any counts of repeated searches, are from calculations in our DFT code, another code. The quickest 26 of 28 steps that were searched afresh in both codes had the same sort of outcome, though in one a search found only a part of the path. Their r²SCAN+rVV10 barriers and other energies differed by a mean 0.018 eV (under 2%), and by at most 0.05 eV but for two reaction energies (0.13 and 0.28 eV), whose searches probably found different products. The other 2 weren't compared. RPBE has no dispersion term, so can put a state that dispersion binds, as it does a large adsorbed molecule, far too high. The methods' agreement is therefore also counted without it. A value “on a cluster” is a hybrid's on the slab, corrected to the named method on a cluster that is cut from it, and so isn't independent of that hybrid's."}, {"for": ["Hf", "Sn", "Zr"], "about": "Plane-wave PAW DFT on slabs in VASP 6.6.1, with no zero-point terms. A learned potential proposed the structures, r²SCAN+rVV10 converged them, and any other method is a single point on those. Where 17 saddles from the same search were set against experiments, mostly for small molecules on silicon and metals, r²SCAN+rVV10's energy from the gas was off by 0.38 eV on average (70% of their mean size), and too low in 16. Against seven measured activation energies of eliminations from silanes, halodisilanes and germanes in the gas, r²SCAN+rVV10 with zero-point terms was off by 0.18 eV on average (8%), and missed our mark on the changes between like reactions (0.28 eV off, or about 100% of their mean size). On those molecules ωB97M-V (7%) and CCSD(T) (5%) met our marks. The highest step of one atom's removal didn't predict the measured activation energies of eight whole etches of Si and SiO₂, and missed our mark. Three of those, all by halogens or their atoms, had a stage for which no path to a stable product was found, and the other five were off by 0.8 eV on average (about 80%). These checks, and any counts of repeated searches, are from calculations in our DFT code, another code. The quickest 26 of 28 steps that were searched afresh in both codes had the same sort of outcome, though in one a search found only a part of the path. Their r²SCAN+rVV10 barriers and other energies differed by a mean 0.018 eV (under 2%), and by at most 0.05 eV but for two reaction energies (0.13 and 0.28 eV), whose searches probably found different products. The other 2 weren't compared. RPBE has no dispersion term, so can put a state that dispersion binds, as it does a large adsorbed molecule, far too high. The methods' agreement is therefore also counted without it."}], "members": [{"member": "Ge", "note": "Its own record lists a doubt. It's to the lowest product found, which is at another bond or site than the path. The path's own is -0.32 eV in r²SCAN+rVV10. The lowest product also has Ge81–O98 formed, which its energy includes. r²SCAN+rVV10 chose that product, and in RPBE the record's other one is lower.", "r²SCAN+rVV10": -0.38, "HSE06-D3(BJ)": -0.21, "rev-vdW-DF2": -0.28, "RPBE": 0.08}, {"member": "Hf", "note": "Its own record lists a doubt. Its path passes a lower adduct in which the bond stays as a dative one (intermediate 2, 0.49 eV below the product in r²SCAN+rVV10 with the relay still bound, and perhaps far less without it), and like steps that are written as additions stop at that adduct. It's to the lowest product found. The path's own is -0.65 eV in r²SCAN+rVV10. The lowest product also has Hf81–O98 and Hf81–O105 formed, and O57–Hf81 parted, which its energy includes.", "r²SCAN+rVV10": -0.71, "HSE06-D3(BJ)": -0.54, "rev-vdW-DF2": -0.61, "RPBE": -0.47}, {"member": "Sn", "note": "Its own record lists a doubt. The bond may stay as a dative one, so this is an addition across it.", "r²SCAN+rVV10": -0.89, "HSE06-D3(BJ)": -0.7, "rev-vdW-DF2": -0.72, "RPBE": -0.45}, {"member": "Ti", "note": "Its path passes a lower adduct in which the bond stays as a dative one (intermediate 1, 0.31 eV below the product in r²SCAN+rVV10 with the relay still bound, and perhaps far less without it), and like steps that are written as additions stop at that adduct. It's to the lowest product found. The path's own is -0.49 eV in r²SCAN+rVV10. The lowest product also has Ti81–O98 and Ti81–O105 formed, and O57–Ti81 parted, which its energy includes.", "r²SCAN+rVV10": -0.59, "HSE06-D3(BJ)": -0.38, "rev-vdW-DF2": -0.48, "RPBE": -0.22}, {"member": "Zr", "note": "The bond may stay as a dative one, so this is an addition across it. It's to the lowest product found, which is at another bond or site than the path. The path's own is -0.81 eV in r²SCAN+rVV10.", "r²SCAN+rVV10": -0.89, "HSE06-D3(BJ)": -0.73, "rev-vdW-DF2": -0.77, "RPBE": -0.47}], "agreement": {"margin": 0.03, "all methods but RPBE": {"on_each_member's_sign": {"agree": 5, "disagree": 0}, "on_each_pair's_order": {"agree": 9, "disagree": 0, "too_close_to_tell": 1}}, "all methods": {"on_each_member's_sign": {"agree": 4, "disagree": 1}, "on_each_pair's_order": {"agree": 7, "disagree": 0, "too_close_to_tell": 3}}, "HSE06-D3(BJ) against r²SCAN+rVV10": {"on_each_member's_sign": {"agree": 5, "disagree": 0}, "on_each_pair's_order": {"agree": 9, "disagree": 0, "too_close_to_tell": 1}, "mean_difference": 0.18, "mean_absolute_difference_as_percent_of_the_mean_size": 26.0, "mean_absolute_difference_in_changes_between_members_as_percent_of_their_mean_size": 9.1}, "rev-vdW-DF2 against r²SCAN+rVV10": {"on_each_member's_sign": {"agree": 5, "disagree": 0}, "on_each_pair's_order": {"agree": 9, "disagree": 0, "too_close_to_tell": 1}, "mean_difference": 0.12, "mean_absolute_difference_as_percent_of_the_mean_size": 17.3, "mean_absolute_difference_in_changes_between_members_as_percent_of_their_mean_size": 12.1}, "RPBE against r²SCAN+rVV10": {"on_each_member's_sign": {"agree": 4, "disagree": 1}, "on_each_pair's_order": {"agree": 7, "disagree": 0, "too_close_to_tell": 3}, "mean_difference": 0.386, "mean_absolute_difference_as_percent_of_the_mean_size": 55.8, "mean_absolute_difference_in_changes_between_members_as_percent_of_their_mean_size": 38.6}}}]}